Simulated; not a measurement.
{"material": "amorphous Ti₃₈Zr₃₄Ta₂₈ oxide", "nominal_atomic_percent": {"O": 68.15, "Ta": 8.92, "Ti": 12.1, "Zr": 10.83}, "how_its_cells_were_made": "The learned potential PET-MAD-S 1.6 cooled 6 melts of about 100 atoms (starting temperature 4000 to 4400 K) at 89 to 97 K/ps, with its pressure corrected to DFT's, to 45% of their starting temperature, and then to 300 K in a few ps. VASP, in r²SCAN+rVV10 without spin, then relaxed each glass's atoms and volume at 0 K. Springs kept the hot anions from pairing. So fast a quench leaves more disorder than a real glass has, and the composition may really crystallise or unmix.", "cells": 6, "density": {"method": "The volume that VASP's r²SCAN+rVV10 gave after the learned potential's quench.", "known_error": "It was 4% from the measured density (root mean square) in 45 oxide glasses and dense films.", "g_per_cm3": 5.69}, "thermal_conductivity": {"method": "Calculated by the harmonic theory of Allen and Feldman, in r²SCAN+rVV10 without spin, by our plane-wave PAW DFT code. That relaxed each cell's atoms again at its volume, to 0.003 eV/Å, and found its force constants by perturbation theory, at 500 eV and Γ. They were interpolated to 4×4×4 wavevectors, with the long-ranged forces of the Born charges. A mode's diffusivity sums its couplings to the others by the heat flux, and we gave that sum's delta function a Gaussian's standard deviation of 1.1 to 1.2 meV, which is four spacings of the lower half of the modes. The modes have Bose–Einstein statistics, and the structure is frozen at every temperature. Anharmonicity, the long free paths of sound waves, any electrons' heat and a film's interfaces are left out.", "known_error": "It usually reads low, and it failed its check on films. For about 55 bulk oxide glasses at room temperature, it gave a median 0.8 of the measured value, and 0.65 to 1.1 for eight in ten. About a quarter of those were measured as diffusivities, which we multiplied by our own heat capacities. For 19 oxide and nitride films the median was 0.8 too, but that range was 0.5 to 1.6, and it predicted the changes between one laboratory's films no better than assuming none. In–Zn and In–Ga–Zn oxides read 0.45 to 0.75, and no oxide of Hf or Zr could be checked. Other temperatures are nearly unchecked, and the cold values can be much lower still, as Si₃N₄'s was at 100 K.", "numerical_tests": "In tests on three to fourteen oxide cells each, other k-points, a higher cutoff or HSE06 moved the value at 300 K by under 2%. Twice the atoms moved Al₂O₃'s by 2%, and SiO₂'s by −1 ± 8%. VASP's force constants, with our own sum, agreed within 3% in two cells.", "cautions": ["Some of these results are doubtful; see the notes after them."], "at_300_k_w_per_m_k": 0.893, "its_standard_error_over_the_cells": 0.02, "by_cell_at_300_k_w_per_m_k": {"1": 0.97, "2": 0.905, "3": 0.918, "4": 0.877, "5": 0.804, "6": 0.887}, "thermal_diffusivity_at_300_k_mm2_per_s": 0.365, "by_temperature_w_per_m_k": {"100 K": 0.418, "150 K": 0.595, "200 K": 0.726, "250 K": 0.823, "300 K": 0.893, "400 K": 0.983, "500 K": 1.03, "600 K": 1.07}, "notes_on_the_results": {"cautions": ["In cells 2 and 5, some interpolated modes away from Γ are imaginary, and are left out."]}}, "minimum_thermal_conductivity": {"method": "Cahill and Pohl's formula, for comparison, with the speeds of sound from Voigt's averages of VASP's r²SCAN+rVV10 elastic constants. For those a learned potential proposed how the ions follow a strain.", "known_error": "For about 75 oxides and nitrides, the value at 300 K was a median 1.0 times the measured one, and 0.7 to 1.6 for eight in ten. Such cells' Young's moduli average about a fifth under the measured ones, so the speeds are probably a tenth low.", "longitudinal_and_transverse_speeds_km_per_s": [5.17, 2.69], "at_300_k_w_per_m_k": 0.97, "at_high_temperature_w_per_m_k": 1.1}, "thermodynamics": {"method": "Our harmonic sums over the same r²SCAN+rVV10 modes of our DFT code, at constant volume.", "known_error": "They weren't checked against measurements. They leave out anharmonicity, expansion, the glass transition and the configurational entropy.", "heat_capacity_j_per_g_k": {"100 K": 0.167, "150 K": 0.26, "200 K": 0.334, "250 K": 0.389, "300 K": 0.43, "400 K": 0.483, "500 K": 0.514, "600 K": 0.533}, "vibrational_entropy_at_300_k_j_per_k_and_mole_of_atoms": 18.6, "zero_point_energy_mev_per_atom": 72.2}, "vibrations": {"method": "Our sums over the same harmonic r²SCAN+rVV10 modes and Allen–Feldman diffusivities of our DFT code, with the cells pooled. A participation ratio is 1 where all atoms share a mode's energy equally.", "known_error": "They weren't checked against measurements. In four cells of various glasses, VASP's wavenumbers agreed within about 5 cm⁻¹ (root mean square). So small a cell describes the lowest band poorly, and overstates a localised mode's participation ratio.", "columns": ["per cent of the modes", "their mean diffusivity in mm²/s", "per cent of the conductivity at 300 K", "their mean participation ratio at Γ", "per cent of the infrared intensity at Γ, by the Born charges of every cell"], "by_wavenumber_per_cm": {"0 to 50": [1.5, 0.999, 5.5, 0.22, 0.1], "50 to 100": [6.0, 0.552, 12.1, 0.24, 0.6], "100 to 150": [8.1, 0.435, 12.6, 0.32, 1.5], "150 to 200": [8.5, 0.39, 11.5, 0.39, 2.6], "200 to 250": [8.8, 0.359, 10.7, 0.43, 5.4], "250 to 300": [8.5, 0.338, 9.2, 0.43, 7.8], "300 to 350": [8.0, 0.315, 7.7, 0.43, 9.5], "350 to 400": [7.4, 0.291, 6.1, 0.4, 10.5], "400 to 450": [7.2, 0.288, 5.5, 0.38, 11.1], "450 to 500": [6.6, 0.286, 4.6, 0.34, 10.9], "500 to 550": [5.8, 0.277, 3.6, 0.31, 9.3], "550 to 600": [5.0, 0.286, 2.9, 0.28, 6.5], "600 to 650": [4.3, 0.291, 2.3, 0.26, 8.1], "650 to 700": [3.4, 0.294, 1.7, 0.27, 5.7], "700 to 750": [2.5, 0.321, 1.2, 0.27, 3.1], "750 to 800": [2.5, 0.343, 1.1, 0.24, 2.6], "800 to 850": [2.3, 0.325, 0.8, 0.21, 1.7], "850 to 900": [2.1, 0.225, 0.5, 0.13, 1.6], "900 to 950": [1.2, 0.162, 0.2, 0.1, 1.1], "950 to 1000": [0.4, 0.08, 0.0, 0.05, 0.4]}}, "dielectric_response": {"method": "Perturbation theory in r²SCAN+rVV10 by our DFT code, on a shifted 2×2×2 mesh, with the ions' part from the harmonic modes at Γ. One soft mode can dominate that part in a cell, so these are medians over every cell.", "known_error": "These weren't themselves checked against measurements. In 356 oxide cells both constants were a median 2% above those of a method in VASP, whose static constant erred by about 25% against measured oxides. That one was 1.6 to 1.8 times too high for five of nine films with much La or Zr, and only 0.4 to 0.6 of the four highest measured constants, those of Nb₂O₅, SrTa₂O₆, LaLuO₃ and a bismuth borate.", "electronic_dielectric_constant": 4.82, "static_dielectric_constant": 23.5, "mean_born_charges_e": {"O": -2.55, "Ta": 6.09, "Ti": 5.02, "Zr": 5.39}}, "run_times": ["r²SCAN+rVV10 relaxation, perturbation theory with a field and Allen–Feldman sums in our DFT code, 6 runs (97 to 104 atoms): 510 to 745 s each on 16 vCPUs (AMD EPYC)."]}